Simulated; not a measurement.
{"material": "Y in Ru", "family": "solutes and basal stacking faults in ruthenium and titanium", "design": {"metal": "Ru", "solute": "Y"}, "subject": "A solute's effect on the basal stacking fault I₂ of an hcp metal", "method": "The DFT code: r²SCAN with PAW at 420 eV and Gaussian smearing of 0.2 eV, extrapolated to none. Periodic stacks of six basal layers of four atoms, with and without the intrinsic fault I₂, have their atoms relaxed in a fixed cell, on a mesh of 17×17×6 k-points in Ru and 15×15×6 in Ti. A solute's volume comes from the stress in a crystal of 96 atoms, which the learned potential PET-OMat (for Ru) or PET-MAD (for Ti) relaxes first. V, Cr, Mn, Fe and Co are given a starting spin. If that potential finds that a rattle lowers any stack with the solute, all four start from its rattled minima, on a coarser mesh.", "check_against_measurements": {"summary": "No measured slope was found for any hcp metal, so the checks are on others. Five solutes' slopes in Cu and Ag were off by 60% of their size, and the ratio between two pure fcc metals' faults by about 30%. A sixth slope, of Mg in Al (Kritzinger 1967), whose measured change is within its own error, was missed by 36 mJ/m² for each at.%. The one hcp metal with a measured fault, Co, came out with the wrong sign (−75 mJ/m², against 27, Korner 1983), and so isn't offered.", "properties": {"slope of the stacking-fault energy": {"bar": "unchecked", "least_change_taken_as_resolved": "20 mJ/m² per at.%"}}}, "limits": "All is at 0 K. The solute takes the place of a metal atom and lies at random, so it doesn't gather at the fault, and whether it would dissolve or precipitate isn't tested. Each solute has six images of itself two bond lengths away in its layer, with their spins parallel, and the slope is that between 0 and 4.2 at.%. A solute with spin starts from one state in each cell, and no lower one is sought.", "values": [{"property": "volume that one dissolved atom adds", "value": 9.905, "unit": "Å³"}, {"property": "stacking-fault energy of the pure metal", "value": 702.062, "unit": "mJ/m²"}, {"property": "slope of the stacking-fault energy", "value": -43.984, "unit": "mJ/m² per at.%"}], "report": "Ru is hcp here, with a = 2.704 Å, c = 4.262 Å and a bulk modulus of 339 GPa.\nIn the grain, Y (in place of one Ru, 12 neighbours at 2.75–2.79 Å and the next at 3.77) changes the volume by +9.91 Å³, or +73% of one Ru atom's. The learned potential PET-OMat relaxed that cell, and r²SCAN relaxed it further.\nAt 0 K, the intrinsic stacking fault of pure Ru costs 702.1 mJ/m². With Y as a quarter of the first, second or third layer from the fault, it costs 297.9, 536.1 or 722.4. Their mean, 518.8, stands for a random solution of 4.2 at.%, at that solution's own volume, so each at.% changes the fault's energy by -43.98 mJ/m².", "cells": [{"cell": "clean grain", "k_mesh": [5, 5, 5], "energy_eV": -565507.420461315, "stress_GPa": [[-0.1759, 0.0, -0.0], [0.0, -0.1759, -0.0], [-0.0, -0.0, -0.1115]], "total_site_moment_bohr_magnetons": 0.0, "start_made_by": "the ideal lattice", "start_angstrom": {"symbols": ["Ru", "Ru", "Ru", "Ru", "Ru", "Ru", "Ru", "Ru", "Ru", "Ru", "Ru", "Ru", "Ru", "Ru", "Ru", "Ru", "Ru", "Ru", "Ru", "Ru", "Ru", "Ru", "Ru", "Ru", "Ru", "Ru", "Ru", "Ru", "Ru", "Ru", "Ru", "Ru", "Ru", "Ru", "Ru", "Ru", "Ru", "Ru", "Ru", "Ru", "Ru", "Ru", "Ru", "Ru", "Ru", "Ru", "Ru", "Ru", "Ru", "Ru", "Ru", "Ru", "Ru", "Ru", "Ru", "Ru", "Ru", "Ru", "Ru", "Ru", "Ru", "Ru", "Ru", "Ru", "Ru", "Ru", "Ru", "Ru", "Ru", "Ru", "Ru", "Ru", "Ru", "Ru", "Ru", "Ru", "Ru", "Ru", "Ru", "Ru", "Ru", "Ru", "Ru", "Ru", "Ru", "Ru", "Ru", "Ru", "Ru", "Ru", "Ru", "Ru", "Ru", "Ru", "Ru", "Ru"], "cell": [[10.8148, 0.0, 0.0], [-5.4074, 9.365892, 0.0], [0.0, 0.0, 12.7848]], "positions": [[0.0, 0.0, 0.0], [0.0, 1.560982, 2.1308], [0.0, 0.0, 4.2616], [0.0, 1.560982, 6.3924], [0.0, 0.0, 8.5232], [0.0, 1.560982, 10.654], [-1.35185, 2.341473, 0.0], [-1.35185, 3.902455, 2.1308], [-1.35185, 2.341473, 4.2616], [-1.35185, 3.902455, 6.3924], [-1.35185, 2.341473, 8.5232], [-1.35185, 3.902455, 10.654], [-2.7037, 4.682946, 0.0], [-2.7037, 6.243928, 2.1308], [-2.7037, 4.682946, 4.2616], [-2.7037, 6.243928, 6.3924], [-2.7037, 4.682946, 8.5232], [-2.7037, 6.243928, 10.654], [-4.05555, 7.024419, 0.0], [-4.05555, 8.585401, 2.1308], [-4.05555, 7.024419, 4.2616], [-4.05555, 8.585401, 6.3924], [-4.05555, 7.024419, 8.5232], [-4.05555, 8.585401, 10.654], [2.7037, 0.0, 0.0], [2.7037, 1.560982, 2.1308], [2.7037, 0.0, 4.2616], [2.7037, 1.560982, 6.3924], [2.7037, 0.0, 8.5232], [2.7037, 1.560982, 10.654], [1.35185, 2.341473, 0.0], [1.35185, 3.902455, 2.1308], [1.35185, 2.341473, 4.2616], [1.35185, 3.902455, 6.3924], [1.35185, 2.341473, 8.5232], [1.35185, 3.902455, 10.654], [0.0, 4.682946, 0.0], [0.0, 6.243928, 2.1308], [0.0, 4.682946, 4.2616], [0.0, 6.243928, 6.3924], [0.0, 4.682946, 8.5232], [0.0, 6.243928, 10.654], [-1.35185, 7.024419, 0.0], [-1.35185, 8.585401, 2.1308], [-1.35185, 7.024419, 4.2616], [-1.35185, 8.585401, 6.3924], [-1.35185, 7.024419, 8.5232], [-1.35185, 8.585401, 10.654], [5.4074, 0.0, 0.0], [5.4074, 1.560982, 2.1308], [5.4074, 0.0, 4.2616], [5.4074, 1.560982, 6.3924], [5.4074, 0.0, 8.5232], [5.4074, 1.560982, 10.654], [4.05555, 2.341473, 0.0], [4.05555, 3.902455, 2.1308], [4.05555, 2.341473, 4.2616], [4.05555, 3.902455, 6.3924], [4.05555, 2.341473, 8.5232], [4.05555, 3.902455, 10.654], [2.7037, 4.682946, 0.0], [2.7037, 6.243928, 2.1308], [2.7037, 4.682946, 4.2616], [2.7037, 6.243928, 6.3924], [2.7037, 4.682946, 8.5232], [2.7037, 6.243928, 10.654], [1.35185, 7.024419, 0.0], [1.35185, 8.585401, 2.1308], [1.35185, 7.024419, 4.2616], [1.35185, 8.585401, 6.3924], [1.35185, 7.024419, 8.5232], [1.35185, 8.585401, 10.654], [8.1111, 0.0, 0.0], [8.1111, 1.560982, 2.1308], [8.1111, 0.0, 4.2616], [8.1111, 1.560982, 6.3924], [8.1111, 0.0, 8.5232], [8.1111, 1.560982, 10.654], [6.75925, 2.341473, 0.0], [6.75925, 3.902455, 2.1308], [6.75925, 2.341473, 4.2616], [6.75925, 3.902455, 6.3924], [6.75925, 2.341473, 8.5232], [6.75925, 3.902455, 10.654], [5.4074, 4.682946, 0.0], [5.4074, 6.243928, 2.1308], [5.4074, 4.682946, 4.2616], [5.4074, 6.243928, 6.3924], [5.4074, 4.682946, 8.5232], [5.4074, 6.243928, 10.654], [4.05555, 7.024419, 0.0], [4.05555, 8.585401, 2.1308], [4.05555, 7.024419, 4.2616], [4.05555, 8.585401, 6.3924], [4.05555, 7.024419, 8.5232], [4.05555, 8.585401, 10.654]]}, "relaxed_by_dft_angstrom": {"symbols": ["Ru", "Ru", "Ru", "Ru", "Ru", "Ru", "Ru", "Ru", "Ru", "Ru", "Ru", "Ru", "Ru", "Ru", "Ru", "Ru", "Ru", "Ru", "Ru", "Ru", "Ru", "Ru", "Ru", "Ru", "Ru", "Ru", "Ru", "Ru", "Ru", "Ru", "Ru", "Ru", "Ru", "Ru", "Ru", "Ru", "Ru", "Ru", "Ru", "Ru", "Ru", "Ru", "Ru", "Ru", "Ru", "Ru", "Ru", "Ru", "Ru", "Ru", "Ru", "Ru", "Ru", "Ru", "Ru", "Ru", "Ru", "Ru", "Ru", "Ru", "Ru", "Ru", "Ru", "Ru", "Ru", "Ru", "Ru", "Ru", "Ru", "Ru", "Ru", "Ru", "Ru", "Ru", "Ru", "Ru", "Ru", "Ru", "Ru", "Ru", "Ru", "Ru", "Ru", "Ru", "Ru", "Ru", "Ru", "Ru", "Ru", "Ru", "Ru", "Ru", "Ru", "Ru", "Ru", "Ru"], "cell": [[10.8148, 0.0, 0.0], [-5.4074, 9.365892, 0.0], [0.0, 0.0, 12.7848]], "positions": [[-0.0, -0.0, -0.0], [0.0, 1.560982, 2.1308], [-0.0, -0.0, 4.2616], [0.0, 1.560982, 6.3924], [-0.0, -0.0, 8.5232], [0.0, 1.560982, 10.654], [-1.35185, 2.341473, -0.0], [-1.35185, 3.902455, 2.1308], [-1.35185, 2.341473, 4.2616], [-1.35185, 3.902455, 6.3924], [-1.35185, 2.341473, 8.5232], [-1.35185, 3.902455, 10.654], [-2.7037, 4.682946, -0.0], [-2.7037, 6.243928, 2.1308], [-2.7037, 4.682946, 4.2616], [-2.7037, 6.243928, 6.3924], [-2.7037, 4.682946, 8.5232], [-2.7037, 6.243928, 10.654], [-4.05555, 7.024419, -0.0], [-4.05555, 8.585401, 2.1308], [-4.05555, 7.024419, 4.2616], [-4.05555, 8.585401, 6.3924], [-4.05555, 7.024419, 8.5232], [-4.05555, 8.585401, 10.654], [2.7037, -0.0, -0.0], [2.7037, 1.560982, 2.1308], [2.7037, -0.0, 4.2616], [2.7037, 1.560982, 6.3924], [2.7037, -0.0, 8.5232], [2.7037, 1.560982, 10.654], [1.35185, 2.341473, -0.0], [1.35185, 3.902455, 2.1308], [1.35185, 2.341473, 4.2616], [1.35185, 3.902455, 6.3924], [1.35185, 2.341473, 8.5232], [1.35185, 3.902455, 10.654], [-0.0, 4.682946, -0.0], [0.0, 6.243928, 2.1308], [-0.0, 4.682946, 4.2616], [0.0, 6.243928, 6.3924], [-0.0, 4.682946, 8.5232], [0.0, 6.243928, 10.654], [-1.35185, 7.024419, -0.0], [-1.35185, 8.585401, 2.1308], [-1.35185, 7.024419, 4.2616], [-1.35185, 8.585401, 6.3924], [-1.35185, 7.024419, 8.5232], [-1.35185, 8.585401, 10.654], [5.4074, -0.0, -0.0], [5.4074, 1.560982, 2.1308], [5.4074, -0.0, 4.2616], [5.4074, 1.560982, 6.3924], [5.4074, -0.0, 8.5232], [5.4074, 1.560982, 10.654], [4.05555, 2.341473, -0.0], [4.05555, 3.902455, 2.1308], [4.05555, 2.341473, 4.2616], [4.05555, 3.902455, 6.3924], [4.05555, 2.341473, 8.5232], [4.05555, 3.902455, 10.654], [2.7037, 4.682946, -0.0], [2.7037, 6.243928, 2.1308], [2.7037, 4.682946, 4.2616], [2.7037, 6.243928, 6.3924], [2.7037, 4.682946, 8.5232], [2.7037, 6.243928, 10.654], [1.35185, 7.024419, -0.0], [1.35185, 8.585401, 2.1308], [1.35185, 7.024419, 4.2616], [1.35185, 8.585401, 6.3924], [1.35185, 7.024419, 8.5232], [1.35185, 8.585401, 10.654], [8.1111, -0.0, -0.0], [8.1111, 1.560982, 2.1308], [8.1111, -0.0, 4.2616], [8.1111, 1.560982, 6.3924], [8.1111, -0.0, 8.5232], [8.1111, 1.560982, 10.654], [6.75925, 2.341473, -0.0], [6.75925, 3.902455, 2.1308], [6.75925, 2.341473, 4.2616], [6.75925, 3.902455, 6.3924], [6.75925, 2.341473, 8.5232], [6.75925, 3.902455, 10.654], [5.4074, 4.682946, -0.0], [5.4074, 6.243928, 2.1308], [5.4074, 4.682946, 4.2616], [5.4074, 6.243928, 6.3924], [5.4074, 4.682946, 8.5232], [5.4074, 6.243928, 10.654], [4.05555, 7.024419, -0.0], [4.05555, 8.585401, 2.1308], [4.05555, 7.024419, 4.2616], [4.05555, 8.585401, 6.3924], [4.05555, 7.024419, 8.5232], [4.05555, 8.585401, 10.654]]}}, {"cell": "grain with one Y", "site": "in place of one Ru, 12 neighbours at 2.75–2.79 Å and the next at 3.77", "energy_from_the_grain_eV": 0.0, "k_mesh": [5, 5, 5], "energy_eV": -563475.083632072, "stress_GPa": [[-2.5109, -0.0, -0.0], [-0.0, -2.5109, -0.0], [-0.0, -0.0, -3.2183]], "total_site_moment_bohr_magnetons": 0.0, "start_made_by": "relaxation in the learned potential PET-OMat", "start_angstrom": {"symbols": ["Y", "Ru", "Ru", "Ru", "Ru", "Ru", "Ru", "Ru", "Ru", "Ru", "Ru", "Ru", "Ru", "Ru", "Ru", "Ru", "Ru", "Ru", "Ru", "Ru", "Ru", "Ru", "Ru", "Ru", "Ru", "Ru", "Ru", "Ru", "Ru", "Ru", "Ru", "Ru", "Ru", "Ru", "Ru", "Ru", "Ru", "Ru", "Ru", "Ru", "Ru", "Ru", "Ru", "Ru", "Ru", "Ru", "Ru", "Ru", "Ru", "Ru", "Ru", "Ru", "Ru", "Ru", "Ru", "Ru", "Ru", "Ru", "Ru", "Ru", "Ru", "Ru", "Ru", "Ru", "Ru", "Ru", "Ru", "Ru", "Ru", "Ru", "Ru", "Ru", "Ru", "Ru", "Ru", "Ru", "Ru", "Ru", "Ru", "Ru", "Ru", "Ru", "Ru", "Ru", "Ru", "Ru", "Ru", "Ru", "Ru", "Ru", "Ru", "Ru", "Ru", "Ru", "Ru", "Ru"], "cell": [[10.8148, 0.0, 0.0], [-5.4074, 9.365892, 0.0], [0.0, 0.0, 12.7848]], "positions": [[0.000944, 0.003896, 0.004883], [0.000944, 1.621357, 2.222431], [0.000944, 0.003896, 4.259877], [0.000944, 1.561375, 6.397283], [0.000944, 0.003896, 8.534689], [0.000944, 1.621357, 10.572135], [-1.39951, 2.417103, 0.004883], [-1.353677, 3.911745, 2.153083], [-1.36509, 2.352362, 4.289311], [-1.351156, 3.912845, 6.397283], [-1.36509, 2.352362, 8.505255], [-1.353677, 3.911745, 10.641483], [-2.692662, 4.69267, 0.004883], [-2.69947, 6.242728, 2.153083], [-2.705076, 4.685503, 4.271858], [-2.697258, 6.244361, 6.397283], [-2.705076, 4.685503, 8.522709], [-2.69947, 6.242728, 10.641483], [-4.016785, 6.950356, 0.004883], [-4.005694, 8.561058, 2.222431], [-4.055642, 7.012535, 4.289311], [-4.05764, 8.591049, 6.397283], [-4.055642, 7.012535, 8.505255], [-4.005694, 8.561058, 10.572135], [2.791069, 0.010122, 0.004883], [2.694801, 1.559195, 2.133022], [2.717792, 0.012683, 4.289311], [2.707819, 1.566711, 6.397283], [2.717792, 0.012683, 8.505255], [2.694801, 1.559195, 10.661545], [1.401398, 2.417103, 0.004883], [1.355565, 3.911745, 2.153083], [1.366978, 2.352362, 4.289311], [1.353044, 3.912845, 6.397283], [1.366978, 2.352362, 8.505255], [1.355565, 3.911745, 10.641483], [0.000944, 4.678689, 0.004883], [0.000944, 6.247824, 2.13599], [0.000944, 4.691555, 4.270089], [0.000944, 6.247824, 6.397283], [0.000944, 4.691555, 8.524477], [0.000944, 6.247824, 10.658576], [-1.357967, 7.032392, 0.004883], [-1.34485, 8.589, 2.153083], [-1.346824, 7.025959, 4.270089], [-1.345158, 8.586267, 6.397283], [-1.346824, 7.025959, 8.524477], [-1.34485, 8.589, 10.641483], [5.408344, -0.007759, 0.004883], [5.408344, 1.564786, 2.138671], [5.408344, 0.006575, 4.271858], [5.408344, 1.569011, 6.397283], [5.408344, 0.006575, 8.522709], [5.408344, 1.564786, 10.655895], [4.05595, 2.345055, 0.004883], [4.056414, 3.906397, 2.138671], [4.055428, 2.344754, 4.265014], [4.060073, 3.904285, 6.397283], [4.055428, 2.344754, 8.529553], [4.056414, 3.906397, 10.655895], [2.69455, 4.69267, 0.004883], [2.701359, 6.242728, 2.153083], [2.706964, 4.685503, 4.271858], [2.699146, 6.244361, 6.397283], [2.706964, 4.685503, 8.522709], [2.701359, 6.242728, 10.641483], [1.359855, 7.032392, 0.004883], [1.346738, 8.589, 2.153083], [1.348712, 7.025959, 4.270089], [1.347046, 8.586267, 6.397283], [1.348712, 7.025959, 8.524477], [1.346738, 8.589, 10.641483], [8.025619, 0.010122, 0.004883], [8.121887, 1.559195, 2.133022], [8.098896, 0.012683, 4.289311], [8.10887, 1.566711, 6.397283], [8.098896, 0.012683, 8.505255], [8.121887, 1.559195, 10.661545], [6.760738, 2.345055, 0.004883], [6.760274, 3.906397, 2.138671], [6.76126, 2.344754, 4.265014], [6.756615, 3.904285, 6.397283], [6.76126, 2.344754, 8.529553], [6.760274, 3.906397, 10.655895], [5.408344, 4.68747, 0.004883], [5.408344, 6.25919, 2.133022], [5.408344, 4.688073, 4.265014], [5.408344, 6.244159, 6.397283], [5.408344, 4.688073, 8.529553], [5.408344, 6.25919, 10.661545], [4.018673, 6.950356, 0.004883], [4.007582, 8.561058, 2.222431], [4.05753, 7.012535, 4.289311], [4.059528, 8.591049, 6.397283], [4.05753, 7.012535, 8.505255], [4.007582, 8.561058, 10.572135]]}, "relaxed_by_dft_angstrom": {"symbols": ["Y", "Ru", "Ru", "Ru", "Ru", "Ru", "Ru", "Ru", "Ru", "Ru", "Ru", "Ru", "Ru", "Ru", "Ru", "Ru", "Ru", "Ru", "Ru", "Ru", "Ru", "Ru", "Ru", "Ru", "Ru", "Ru", "Ru", "Ru", "Ru", "Ru", "Ru", "Ru", "Ru", "Ru", "Ru", "Ru", "Ru", "Ru", "Ru", "Ru", "Ru", "Ru", "Ru", "Ru", "Ru", "Ru", "Ru", "Ru", "Ru", "Ru", "Ru", "Ru", "Ru", "Ru", "Ru", "Ru", "Ru", "Ru", "Ru", "Ru", "Ru", "Ru", "Ru", "Ru", "Ru", "Ru", "Ru", "Ru", "Ru", "Ru", "Ru", "Ru", "Ru", "Ru", "Ru", "Ru", "Ru", "Ru", "Ru", "Ru", "Ru", "Ru", "Ru", "Ru", "Ru", "Ru", "Ru", "Ru", "Ru", "Ru", "Ru", "Ru", "Ru", "Ru", "Ru", "Ru"], "cell": [[10.8148, 0.0, 0.0], [-5.4074, 9.365892, 0.0], [0.0, 0.0, 12.7848]], "positions": [[0.000944, 0.003896, 0.004883], [0.000944, 1.621699, 2.224541], [0.000944, 0.003896, 4.26746], [0.000944, 1.56726, 6.397283], [0.000944, 0.003896, 8.527106], [0.000944, 1.621699, 10.570025], [-1.398516, 2.420132, 0.004883], [-1.353214, 3.908798, 2.153763], [-1.368677, 2.351995, 4.287969], [-1.351326, 3.91432, 6.397283], [-1.368677, 2.351995, 8.506597], [-1.353214, 3.908798, 10.640803], [-2.691483, 4.693351, 0.004883], [-2.70179, 6.244602, 2.153763], [-2.70603, 4.684952, 4.272205], [-2.696065, 6.243476, 6.397283], [-2.70603, 4.684952, 8.522361], [-2.70179, 6.244602, 10.640803], [-4.013664, 6.949702, 0.004883], [-4.005398, 8.560887, 2.224541], [-4.057753, 7.009612, 4.287969], [-4.052544, 8.588107, 6.397283], [-4.057753, 7.009612, 8.506597], [-4.005398, 8.560887, 10.570025], [2.793196, 0.007746, 0.004883], [2.690862, 1.556921, 2.133142], [2.719268, 0.015974, 4.287969], [2.707981, 1.566805, 6.397283], [2.719268, 0.015974, 8.506597], [2.690862, 1.556921, 10.661425], [1.400404, 2.420132, 0.004883], [1.355102, 3.908798, 2.153763], [1.370565, 2.351995, 4.287969], [1.353214, 3.91432, 6.397283], [1.370565, 2.351995, 8.506597], [1.355102, 3.908798, 10.640803], [0.000944, 4.67564, 0.004883], [0.000944, 6.247824, 2.137929], [0.000944, 4.690173, 4.26759], [0.000944, 6.247824, 6.397283], [0.000944, 4.690173, 8.526976], [0.000944, 6.247824, 10.656637], [-1.360607, 7.033916, 0.004883], [-1.347633, 8.590072, 2.153763], [-1.348022, 7.02665, 4.26759], [-1.343795, 8.585677, 6.397283], [-1.348022, 7.02665, 8.526976], [-1.347633, 8.590072, 10.640803], [5.408344, -0.009121, 0.004883], [5.408344, 1.565025, 2.137394], [5.408344, 0.007677, 4.272205], [5.408344, 1.56792, 6.397283], [5.408344, 0.007677, 8.522361], [5.408344, 1.565025, 10.657172], [4.049728, 2.341463, 0.004883], [4.056621, 3.906278, 2.137394], [4.055436, 2.344758, 4.263695], [4.059128, 3.90483, 6.397283], [4.055436, 2.344758, 8.530871], [4.056621, 3.906278, 10.657172], [2.693371, 4.693351, 0.004883], [2.703679, 6.244602, 2.153763], [2.707918, 4.684952, 4.272205], [2.697953, 6.243476, 6.397283], [2.707918, 4.684952, 8.522361], [2.703679, 6.244602, 10.640803], [1.362496, 7.033916, 0.004883], [1.349521, 8.590072, 2.153763], [1.34991, 7.02665, 4.26759], [1.345683, 8.585677, 6.397283], [1.34991, 7.02665, 8.526976], [1.349521, 8.590072, 10.640803], [8.023492, 0.007746, 0.004883], [8.125826, 1.556921, 2.133142], [8.09742, 0.015974, 4.287969], [8.108707, 1.566805, 6.397283], [8.09742, 0.015974, 8.506597], [8.125826, 1.556921, 10.661425], [6.76696, 2.341463, 0.004883], [6.760067, 3.906278, 2.137394], [6.761252, 2.344758, 4.263695], [6.75756, 3.90483, 6.397283], [6.761252, 2.344758, 8.530871], [6.760067, 3.906278, 10.657172], [5.408344, 4.694655, 0.004883], [5.408344, 6.263738, 2.133142], [5.408344, 4.688064, 4.263695], [5.408344, 6.243971, 6.397283], [5.408344, 4.688064, 8.530871], [5.408344, 6.263738, 10.661425], [4.015552, 6.949702, 0.004883], [4.007286, 8.560887, 2.224541], [4.059641, 7.009612, 4.287969], [4.054432, 8.588107, 6.397283], [4.059641, 7.009612, 8.506597], [4.007286, 8.560887, 10.570025]]}}, {"cell": "close-packed stack, pure, with no fault", "k_mesh": [17, 17, 6], "energy_eV": -141376.86864928063, "stress_GPa": [[-0.0061, -0.0, -0.0], [-0.0, -0.0061, 0.0], [-0.0, 0.0, -0.0593]], "total_site_moment_bohr_magnetons": 0.0, "start_made_by": "the ideal lattice", "start_angstrom": {"symbols": ["Ru", "Ru", "Ru", "Ru", "Ru", "Ru", "Ru", "Ru", "Ru", "Ru", "Ru", "Ru", "Ru", "Ru", "Ru", "Ru", "Ru", "Ru", "Ru", "Ru", "Ru", "Ru", "Ru", "Ru"], "cell": [[5.408, 0.0, 0.0], [2.704, 4.683465, 0.0], [0.0, 0.0, 12.786]], "positions": [[0.0, 0.0, 0.0], [6.76, 3.902888, 2.131], [1.352, 2.341733, 0.0], [5.408, 1.561155, 2.131], [2.704, 0.0, 0.0], [4.056, 3.902888, 2.131], [4.056, 2.341733, 0.0], [2.704, 1.561155, 2.131], [0.0, 0.0, 4.262], [6.76, 3.902888, 6.393], [1.352, 2.341733, 4.262], [5.408, 1.561155, 6.393], [2.704, 0.0, 4.262], [4.056, 3.902888, 6.393], [4.056, 2.341733, 4.262], [2.704, 1.561155, 6.393], [0.0, 0.0, 8.524], [6.76, 3.902888, 10.655], [1.352, 2.341733, 8.524], [5.408, 1.561155, 10.655], [2.704, 0.0, 8.524], [4.056, 3.902888, 10.655], [4.056, 2.341733, 8.524], [2.704, 1.561155, 10.655]]}, "relaxed_by_dft_angstrom": {"symbols": ["Ru", "Ru", "Ru", "Ru", "Ru", "Ru", "Ru", "Ru", "Ru", "Ru", "Ru", "Ru", "Ru", "Ru", "Ru", "Ru", "Ru", "Ru", "Ru", "Ru", "Ru", "Ru", "Ru", "Ru"], "cell": [[5.408, 0.0, 0.0], [2.704, 4.683465, 0.0], [0.0, 0.0, 12.786]], "positions": [[-0.0, 0.0, -0.0], [6.76, 3.902888, 2.131], [1.352, 2.341733, -0.0], [5.408, 1.561155, 2.131], [2.704, 0.0, -0.0], [4.056, 3.902888, 2.131], [4.056, 2.341733, -0.0], [2.704, 1.561155, 2.131], [-0.0, 0.0, 4.262], [6.76, 3.902888, 6.393], [1.352, 2.341733, 4.262], [5.408, 1.561155, 6.393], [2.704, 0.0, 4.262], [4.056, 3.902888, 6.393], [4.056, 2.341733, 4.262], [2.704, 1.561155, 6.393], [-0.0, 0.0, 8.524], [6.76, 3.902888, 10.655], [1.352, 2.341733, 8.524], [5.408, 1.561155, 10.655], [2.704, 0.0, 8.524], [4.056, 3.902888, 10.655], [4.056, 2.341733, 8.524], [2.704, 1.561155, 10.655]]}}, {"cell": "close-packed stack, pure, with a fault", "k_mesh": [17, 17, 6], "energy_eV": -141375.7587891387, "stress_GPa": [[0.8181, -0.0008, 0.0001], [-0.0008, 0.8171, -0.0001], [0.0001, -0.0001, -4.6224]], "total_site_moment_bohr_magnetons": 0.0, "start_made_by": "the ideal lattice", "start_angstrom": {"symbols": ["Ru", "Ru", "Ru", "Ru", "Ru", "Ru", "Ru", "Ru", "Ru", "Ru", "Ru", "Ru", "Ru", "Ru", "Ru", "Ru", "Ru", "Ru", "Ru", "Ru", "Ru", "Ru", "Ru", "Ru"], "cell": [[5.408, 0.0, 0.0], [2.704, 4.683465, 0.0], [-1.352, 0.780578, 12.786]], "positions": [[0.0, 0.0, 0.0], [6.76, 3.902888, 2.131], [1.352, 2.341733, 0.0], [5.408, 1.561155, 2.131], [2.704, 0.0, 0.0], [4.056, 3.902888, 2.131], [4.056, 2.341733, 0.0], [2.704, 1.561155, 2.131], [2.704, 4.683465, 4.262], [1.352, 3.902888, 6.393], [1.352, 2.341733, 4.262], [0.0, 1.561155, 6.393], [5.408, 4.683465, 4.262], [4.056, 3.902888, 6.393], [4.056, 2.341733, 4.262], [2.704, 1.561155, 6.393], [2.704, 4.683465, 8.524], [1.352, 3.902888, 10.655], [1.352, 2.341733, 8.524], [0.0, 1.561155, 10.655], [5.408, 4.683465, 8.524], [4.056, 3.902888, 10.655], [4.056, 2.341733, 8.524], [2.704, 1.561155, 10.655]]}, "relaxed_by_dft_angstrom": {"symbols": ["Ru", "Ru", "Ru", "Ru", "Ru", "Ru", "Ru", "Ru", "Ru", "Ru", "Ru", "Ru", "Ru", "Ru", "Ru", "Ru", "Ru", "Ru", "Ru", "Ru", "Ru", "Ru", "Ru", "Ru"], "cell": [[5.408, 0.0, 0.0], [2.704, 4.683465, 0.0], [-1.352, 0.780578, 12.786]], "positions": [[3.4e-05, -2e-05, 0.042559], [6.760016, 3.902878, 2.158645], [1.352034, 2.341713, 0.042559], [5.408016, 1.561146, 2.158645], [2.704034, -2e-05, 0.042559], [4.056016, 3.902878, 2.158645], [4.056034, 2.341713, 0.042559], [2.704016, 1.561146, 2.158645], [2.704011, 4.683459, 4.260442], [1.351989, 3.902894, 6.394558], [1.352011, 2.341726, 4.260442], [-1.1e-05, 1.561162, 6.394558], [5.408011, 4.683459, 4.260442], [4.055989, 3.902894, 6.394558], [4.056011, 2.341726, 4.260442], [2.703989, 1.561162, 6.394558], [2.703984, 4.683475, 8.496355], [1.351966, 3.902908, 10.612441], [1.351984, 2.341742, 8.496355], [-3.4e-05, 1.561175, 10.612441], [5.407984, 4.683475, 8.496355], [4.055966, 3.902908, 10.612441], [4.055984, 2.341742, 8.496355], [2.703966, 1.561175, 10.612441]]}}, {"cell": "close-packed stack, one Y, with no fault", "k_mesh": [17, 17, 6], "energy_eV": -139344.75902844206, "stress_GPa": [[0.9328, -0.0, -0.0], [-0.0, 0.9328, -0.0], [-0.0, -0.0, -2.0512]], "total_site_moment_bohr_magnetons": 0.0, "start_made_by": "the ideal lattice", "start_angstrom": {"symbols": ["Y", "Ru", "Ru", "Ru", "Ru", "Ru", "Ru", "Ru", "Ru", "Ru", "Ru", "Ru", "Ru", "Ru", "Ru", "Ru", "Ru", "Ru", "Ru", "Ru", "Ru", "Ru", "Ru", "Ru"], "cell": [[5.462, 0.0, 0.0], [2.731, 4.730231, 0.0], [0.0, 0.0, 12.915]], "positions": [[0.0, 0.0, 0.0], [6.8275, 3.941859, 2.1525], [1.3655, 2.365115, 0.0], [5.462, 1.576744, 2.1525], [2.731, 0.0, 0.0], [4.0965, 3.941859, 2.1525], [4.0965, 2.365115, 0.0], [2.731, 1.576744, 2.1525], [0.0, 0.0, 4.305], [6.8275, 3.941859, 6.4575], [1.3655, 2.365115, 4.305], [5.462, 1.576744, 6.4575], [2.731, 0.0, 4.305], [4.0965, 3.941859, 6.4575], [4.0965, 2.365115, 4.305], [2.731, 1.576744, 6.4575], [0.0, 0.0, 8.61], [6.8275, 3.941859, 10.7625], [1.3655, 2.365115, 8.61], [5.462, 1.576744, 10.7625], [2.731, 0.0, 8.61], [4.0965, 3.941859, 10.7625], [4.0965, 2.365115, 8.61], [2.731, 1.576744, 10.7625]]}, "relaxed_by_dft_angstrom": {"symbols": ["Y", "Ru", "Ru", "Ru", "Ru", "Ru", "Ru", "Ru", "Ru", "Ru", "Ru", "Ru", "Ru", "Ru", "Ru", "Ru", "Ru", "Ru", "Ru", "Ru", "Ru", "Ru", "Ru", "Ru"], "cell": [[5.462, 0.0, 0.0], [2.731, 4.730231, 0.0], [0.0, 0.0, 12.915]], "positions": [[0.0, -0.0, -0.0], [6.78532, 3.917506, 2.279493], [1.367182, 2.364144, 0.0], [5.462, 1.625449, 2.279493], [2.731, 0.001942, -0.0], [4.13868, 3.917506, 2.279493], [4.094818, 2.364144, 0.0], [2.731, 1.576744, 2.122799], [0.0, -0.0, 4.328944], [6.82907, 3.942765, 6.4575], [1.388969, 2.351566, 4.351986], [5.462, 1.574931, 6.4575], [2.731, 0.0271, 4.351986], [4.09493, 3.942765, 6.4575], [4.073031, 2.351566, 4.351986], [2.731, 1.576744, 6.4575], [0.0, -0.0, 8.586056], [6.78532, 3.917506, 10.635507], [1.388969, 2.351566, 8.563014], [5.462, 1.625449, 10.635507], [2.731, 0.0271, 8.563014], [4.13868, 3.917506, 10.635507], [4.073031, 2.351566, 8.563014], [2.731, 1.576744, 10.792201]]}}, {"cell": "close-packed stack, one Y in layer 1 from a fault", "k_mesh": [17, 17, 6], "energy_eV": -139344.27859607566, "stress_GPa": [[1.1123, -0.019, 0.0169], [-0.019, 1.0904, -0.0098], [0.0169, -0.0098, -5.026]], "total_site_moment_bohr_magnetons": 0.0, "start_made_by": "the ideal lattice", "start_angstrom": {"symbols": ["Y", "Ru", "Ru", "Ru", "Ru", "Ru", "Ru", "Ru", "Ru", "Ru", "Ru", "Ru", "Ru", "Ru", "Ru", "Ru", "Ru", "Ru", "Ru", "Ru", "Ru", "Ru", "Ru", "Ru"], "cell": [[5.462, 0.0, 0.0], [2.731, 4.730231, 0.0], [-1.3655, 0.788372, 12.915]], "positions": [[0.0, 0.0, 0.0], [6.8275, 3.941859, 2.1525], [1.3655, 2.365115, 0.0], [5.462, 1.576744, 2.1525], [2.731, 0.0, 0.0], [4.0965, 3.941859, 2.1525], [4.0965, 2.365115, 0.0], [2.731, 1.576744, 2.1525], [2.731, 4.730231, 4.305], [1.3655, 3.941859, 6.4575], [1.3655, 2.365115, 4.305], [-0.0, 1.576744, 6.4575], [5.462, 4.730231, 4.305], [4.0965, 3.941859, 6.4575], [4.0965, 2.365115, 4.305], [2.731, 1.576744, 6.4575], [2.731, 4.730231, 8.61], [1.3655, 3.941859, 10.7625], [1.3655, 2.365115, 8.61], [-0.0, 1.576744, 10.7625], [5.462, 4.730231, 8.61], [4.0965, 3.941859, 10.7625], [4.0965, 2.365115, 8.61], [2.731, 1.576744, 10.7625]]}, "relaxed_by_dft_angstrom": {"symbols": ["Y", "Ru", "Ru", "Ru", "Ru", "Ru", "Ru", "Ru", "Ru", "Ru", "Ru", "Ru", "Ru", "Ru", "Ru", "Ru", "Ru", "Ru", "Ru", "Ru", "Ru", "Ru", "Ru", "Ru"], "cell": [[5.462, 0.0, 0.0], [2.731, 4.730231, 0.0], [-1.3655, 0.788372, 12.915]], "positions": [[-0.002232, 0.001288, -0.033459], [6.801687, 3.925609, 2.291326], [1.353323, 2.372146, 0.05384], [5.463166, 1.607223, 2.291326], [2.728523, -0.017207, 0.054616], [4.12287, 3.926634, 2.288942], [4.110163, 2.375864, 0.054616], [2.732503, 1.575876, 2.153792], [2.732109, 4.729591, 4.321441], [1.366042, 3.952518, 6.462326], [1.380706, 2.356336, 4.362135], [-0.00896, 1.570945, 6.462326], [5.460795, 4.74814, 4.348722], [4.097292, 3.941402, 6.469964], [4.080388, 2.357204, 4.348722], [2.740306, 1.571371, 6.440288], [2.740851, 4.724544, 8.547608], [1.360272, 3.852786, 10.602698], [1.365699, 2.365001, 8.523289], [0.074525, 1.625808, 10.602698], [5.451676, 4.726335, 8.561442], [4.105245, 3.93681, 10.780809], [4.094712, 2.376004, 8.561442], [2.654339, 1.621004, 10.599094]]}}, {"cell": "close-packed stack, one Y in layer 2 from a fault", "k_mesh": [17, 17, 6], "energy_eV": -139343.8945926898, "stress_GPa": [[1.1549, -0.0604, -0.0831], [-0.0604, 1.0852, 0.048], [-0.0831, 0.048, -5.4863]], "total_site_moment_bohr_magnetons": 0.0, "start_made_by": "the ideal lattice", "start_angstrom": {"symbols": ["Ru", "Y", "Ru", "Ru", "Ru", "Ru", "Ru", "Ru", "Ru", "Ru", "Ru", "Ru", "Ru", "Ru", "Ru", "Ru", "Ru", "Ru", "Ru", "Ru", "Ru", "Ru", "Ru", "Ru"], "cell": [[5.462, 0.0, 0.0], [2.731, 4.730231, 0.0], [-1.3655, 0.788372, 12.915]], "positions": [[0.0, 0.0, 0.0], [6.8275, 3.941859, 2.1525], [1.3655, 2.365115, 0.0], [5.462, 1.576744, 2.1525], [2.731, 0.0, 0.0], [4.0965, 3.941859, 2.1525], [4.0965, 2.365115, 0.0], [2.731, 1.576744, 2.1525], [2.731, 4.730231, 4.305], [1.3655, 3.941859, 6.4575], [1.3655, 2.365115, 4.305], [-0.0, 1.576744, 6.4575], [5.462, 4.730231, 4.305], [4.0965, 3.941859, 6.4575], [4.0965, 2.365115, 4.305], [2.731, 1.576744, 6.4575], [2.731, 4.730231, 8.61], [1.3655, 3.941859, 10.7625], [1.3655, 2.365115, 8.61], [-0.0, 1.576744, 10.7625], [5.462, 4.730231, 8.61], [4.0965, 3.941859, 10.7625], [4.0965, 2.365115, 8.61], [2.731, 1.576744, 10.7625]]}, "relaxed_by_dft_angstrom": {"symbols": ["Ru", "Y", "Ru", "Ru", "Ru", "Ru", "Ru", "Ru", "Ru", "Ru", "Ru", "Ru", "Ru", "Ru", "Ru", "Ru", "Ru", "Ru", "Ru", "Ru", "Ru", "Ru", "Ru", "Ru"], "cell": [[5.462, 0.0, 0.0], [2.731, 4.730231, 0.0], [-1.3655, 0.788372, 12.915]], "positions": [[0.07552, 0.056868, -0.104197], [6.830977, 3.939852, 2.130132], [1.354011, 2.27128, -0.104197], [5.463122, 1.576096, 2.190629], [2.643662, 0.050424, -0.098714], [4.098919, 3.938662, 2.192391], [4.10552, 2.359907, 0.107389], [2.734978, 1.576247, 2.192391], [2.768432, 4.751126, 4.42178], [1.367683, 3.940599, 6.459918], [1.36612, 2.322251, 4.42178], [-0.018673, 1.587525, 6.511796], [5.428707, 4.749453, 4.425461], [4.098199, 3.91873, 6.502203], [4.100081, 2.363048, 4.29187], [2.75188, 1.586837, 6.502203], [2.726272, 4.720055, 8.57332], [1.3294, 3.962702, 10.679629], [1.371948, 2.374298, 8.57332], [0.013285, 1.569073, 10.703269], [5.461865, 4.730309, 8.58947], [4.127906, 3.975342, 10.709797], [4.088478, 2.369747, 8.568563], [2.717706, 1.532804, 10.709797]]}}, {"cell": "close-packed stack, one Y in layer 3 from a fault", "k_mesh": [17, 17, 6], "energy_eV": -139343.59408449676, "stress_GPa": [[1.8497, -0.0036, 0.0745], [-0.0036, 1.8456, -0.043], [0.0745, -0.043, -6.3835]], "total_site_moment_bohr_magnetons": 0.0, "start_made_by": "the ideal lattice", "start_angstrom": {"symbols": ["Ru", "Ru", "Ru", "Ru", "Ru", "Ru", "Ru", "Ru", "Y", "Ru", "Ru", "Ru", "Ru", "Ru", "Ru", "Ru", "Ru", "Ru", "Ru", "Ru", "Ru", "Ru", "Ru", "Ru"], "cell": [[5.462, 0.0, 0.0], [2.731, 4.730231, 0.0], [-1.3655, 0.788372, 12.915]], "positions": [[0.0, 0.0, 0.0], [6.8275, 3.941859, 2.1525], [1.3655, 2.365115, 0.0], [5.462, 1.576744, 2.1525], [2.731, 0.0, 0.0], [4.0965, 3.941859, 2.1525], [4.0965, 2.365115, 0.0], [2.731, 1.576744, 2.1525], [2.731, 4.730231, 4.305], [1.3655, 3.941859, 6.4575], [1.3655, 2.365115, 4.305], [-0.0, 1.576744, 6.4575], [5.462, 4.730231, 4.305], [4.0965, 3.941859, 6.4575], [4.0965, 2.365115, 4.305], [2.731, 1.576744, 6.4575], [2.731, 4.730231, 8.61], [1.3655, 3.941859, 10.7625], [1.3655, 2.365115, 8.61], [-0.0, 1.576744, 10.7625], [5.462, 4.730231, 8.61], [4.0965, 3.941859, 10.7625], [4.0965, 2.365115, 8.61], [2.731, 1.576744, 10.7625]]}, "relaxed_by_dft_angstrom": {"symbols": ["Ru", "Ru", "Ru", "Ru", "Ru", "Ru", "Ru", "Ru", "Y", "Ru", "Ru", "Ru", "Ru", "Ru", "Ru", "Ru", "Ru", "Ru", "Ru", "Ru", "Ru", "Ru", "Ru", "Ru"], "cell": [[5.462, 0.0, 0.0], [2.731, 4.730231, 0.0], [-1.3655, 0.788372, 12.915]], "positions": [[0.018478, -0.010668, 0.044509], [6.793435, 3.925586, 2.065106], [1.357249, 2.369879, -0.012627], [5.45906, 1.614381, 2.065106], [2.712272, -0.015359, -0.008832], [4.133281, 3.920624, 2.068442], [4.100437, 2.389014, -0.008832], [2.732604, 1.575818, 2.205979], [2.731618, 4.729874, 4.315921], [1.32567, 3.919396, 6.581736], [1.364681, 2.365588, 4.291905], [-0.000461, 1.622469, 6.581736], [5.462625, 4.731688, 4.297063], [4.136237, 3.918917, 6.583867], [4.09555, 2.363845, 4.297063], [2.731486, 1.576463, 6.428731], [2.73059, 4.730468, 8.60451], [1.34202, 3.899579, 10.718368], [1.387671, 2.352315, 8.625363], [0.024876, 1.618218, 10.718368], [5.463134, 4.757124, 8.623579], [4.124042, 3.925958, 10.7326], [4.073777, 2.350687, 8.623579], [2.705667, 1.59137, 10.706758]]}}], "run_times": ["r²SCAN lattice constants in the DFT code (2 atoms): 54 s on 16 vCPUs (Intel Xeon).", "r²SCAN equation of state in the DFT code (2 atoms): 19 s on 16 vCPUs (AMD EPYC).", "vibrations with the learned potential PET-OMat (96 atoms): 56 s on 16 vCPUs (AMD EPYC).", "search for sites, and vibrations, with the learned potential PET-OMat (96 atoms): 66 s on 16 vCPUs (Intel Xeon).", "r²SCAN relaxation, 4 runs (24 to 96 atoms): 39 to 883 s each on 16 vCPUs (Intel Xeon).", "r²SCAN relaxation, 4 runs (24 atoms): 171 to 1,297 s each on 60 vCPUs (AMD EPYC).", "search for states of lower symmetry with the learned potential PET-OMat (24 atoms): 25 s on 16 vCPUs (Intel Xeon)."]}